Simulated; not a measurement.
{"formula": "TaAl3", "space_group": "I4/mmm", "property": "relaxed structure and ground state", "method": {"name": "PBE", "program": "VASP 6.6.1", "in_general": "The crystal is relaxed with density functional theory in VASP, a plane-wave PAW code, using PBE, a GGA functional, with spin. DFT starts from a learned potential's guess (PET-MAD or PET-OMat) where that lies near the starting structure, and from the starting structure too where the guess goes far. A few collinear magnetic orders are tried wherever a moment survives, and the relaxation keeps the starting symmetry unless such an order lowers it. All this is at 0 K, for perfectly ordered crystals, without zero-point energy, spin–orbit coupling, a Hubbard U or long-range dispersion forces. VASP gives the energies, forces and stresses, and our own optimiser moves the atoms and the cell, with the stress corrected for the finite cutoff."}, "structure": {"cell": {"a": 3.858, "c": 8.566}, "sites": [["Ta", "2a", 0, 0, 0], ["Al", "2b", 0, 0, 0.5], ["Al", "4d", 0, 0.5, 0.25]], "relaxed_in": "PBE", "starting_structure": "a measured one from the Crystallography Open Database", "before_relaxation": {"space_group": "I4/mmm", "cell": {"a": 3.841, "c": 8.54}, "sites": [["Ta", "2a", 0, 0, 0], ["Al", "2b", 0, 0, 0.5], ["Al", "4d", 0, 0.5, 0.25]]}}, "values": {"volume_Å3_per_atom": 15.94, "density_g_per_cm3": 6.82, "formation_energy_eV_per_atom": -0.319, "band_gap_eV": 0.0, "magnetic_order": "none"}, "measured": ["Measured at an unlisted temperature: a = 3.841 Å and c = 8.540 Å (Condron et al., Inorganic Chemistry, 2003; COD 4312726). The relaxed volume is 1.2% larger."], "notes_on_the_results": {"notes": ["Relaxed TaAl₃: space group I4/mmm, 4 atoms in the primitive cell, 15.94 Å³ per atom, 6.82 g/cm³", "Neighbours: Ta has 12 Al (4 at 2.73 and 8 at 2.88 Å) [cuboctahedron]. Al1 has 4 Ta at 2.73 Å and 8 Al at 2.88 Å [cuboctahedron]. Al2 has 8 Al (4 at 2.73 and 4 at 2.88 Å) and 4 Ta at 2.88 Å [cuboctahedron]. The shortest Ta–Ta distance is 3.86 Å.", "Formation energy: −0.319 eV per atom, from bcc Ta (space group Im-3m) and fcc Al (space group Fm-3m).", "Magnetism: no moments survive from a start with parallel spins.", "Band gap (PBE): none, as the valence and conduction bands overlap, by at least 0.52 eV. The density of states at the Fermi level, averaged over about 0.1 eV, is 0.18 per eV per atom."]}, "run_times": {"this_calculation": ["VASP, PBE single point (4 atoms, 75 k-points, spin-polarised, light settings): 10 s on 16 vCPUs (AMD EPYC).", "The learned potential PET-OMat, finite-difference Hessian to precondition DFT's relaxation, 2 runs (4 atoms): 7 to 10 s each on 4 vCPUs (Intel Xeon).", "VASP, PBE relaxation, 2 runs (4 atoms, 2 steps): 13 s (400 k-points) and 30 s (2,025 k-points) on 16 vCPUs.", "VASP, PBE single point with band energies (4 atoms, 800 k-points, bands at 730 k-points): 40 s on 16 vCPUs (AMD EPYC).", "Together these used 26 vCPU-minutes."]}}